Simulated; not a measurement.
{"formula": "C12H17ClN3O6", "space_group": "Fdd2", "property": "electric field gradients and quadrupole couplings", "method": {"name": "r²SCAN+rVV10", "program": "dft", "known_error": "In our tests on 74 crystals, none a known magnet or with a U, 83 quadrupole couplings lay typically 10% from the measured ones, but small ones can be far off, and in four salts with nearly degenerate d orbitals Fe's Mössbauer splittings were mostly 1.6 to 3 times too large."}, "notes": ["The gradients are for atoms at rest. Vzz is the tensor's principal value of largest size. A coupling is the size of eQVzz/h, for the isotope's tabulated quadrupole moment Q (Stone, IAEA, INDC(NDS)-0833, 2021). A site's number counts its element's sites in the structure's order.", "The gradients are those of the magnetic state, whose order, uneven filling of the orbitals or slight distortion can give a site a gradient or an asymmetry that the structure's symmetry forbids. Where it makes a site's atoms differ, the largest is given. An NQR line leaves out the hyperfine field of that order, which would split it.", "Our tests had no ²H, and no ¹⁴N in a molecule. Where water or a CH₃, NH₃ or NH₄ group turns, a measured coupling is an average, and can be far smaller.", "The remaining notes are on the crystal's structure and ground state.", "r²SCAN+rVV10 can choose the wrong magnetic order, or give one to a crystal that really has none."], "caution": "Some of these results are doubtful; see the notes after them.", "structure": {"cell": {"a": 11.37, "b": 17.118, "c": 14.679}, "sites": [["C", "8a", 0, 0, 0], ["C", "8a", 0, 0, 0.0984], ["C", "16b", 0.0311, 0.4006, 0.2855], ["C", "16b", 0.0503, 0.4696, 0.348], ["C", "16b", 0.0709, 0.45, 0.7406], ["C", "16b", 0.0746, 0.4497, 0.6471], ["C", "16b", 0.0786, 0.2557, 0.0825], ["H", "8a", 0, 0, 0.3538], ["H", "16b", 0.0186, 0.4223, 0.2163], ["H", "16b", 0.0116, 0.2117, 0.0968], ["H", "16b", 0.0446, 0.1345, 0.8047], ["H", "16b", 0.0637, 0.3066, 0.1257], ["H", "16b", 0.0707, 0.2732, 0.0113], ["H", "16b", 0.109, 0.3638, 0.2868], ["H", "16b", 0.1226, 0.4109, 0.7824], ["H", "16b", 0.1335, 0.4102, 0.6126], ["O", "16b", 0.0264, 0.4334, 0.9653], ["O", "16b", 0.0901, 0.3792, 0.4714], ["O", "16b", 0.1006, 0.0181, 0.5803], ["N", "8a", 0, 0, 0.2842], ["N", "16b", 0.0475, 0.4438, 0.4461], ["Cl", "8a", 0, 0, 0.5241]], "relaxed_in": "r²SCAN+rVV10", "starting_structure": "a measured one from the Crystallography Open Database"}, "values": {"sites": {"C1": {"Vzz_1e21_V_per_m2": 1.25, "asymmetry": 0.11}, "C2": {"Vzz_1e21_V_per_m2": 3.01, "asymmetry": 0.59}, "C3": {"Vzz_1e21_V_per_m2": 1.21, "asymmetry": 0.27}, "C4": {"Vzz_1e21_V_per_m2": 3.31, "asymmetry": 0.26}, "C5": {"Vzz_1e21_V_per_m2": -3.48, "asymmetry": 0.77}, "C6": {"Vzz_1e21_V_per_m2": 3.13, "asymmetry": 0.39}, "C7": {"Vzz_1e21_V_per_m2": 1.1, "asymmetry": 0.21}, "H1": {"Vzz_1e21_V_per_m2": 3.06, "asymmetry": 0.12, "isotope": "2H", "quadrupole_coupling_size_MHz": 0.211, "highest_NQR_line_MHz": 0.165}, "H2": {"Vzz_1e21_V_per_m2": 2.76, "asymmetry": 0.05, "isotope": "2H", "quadrupole_coupling_size_MHz": 0.19, "highest_NQR_line_MHz": 0.145}, "H3": {"Vzz_1e21_V_per_m2": 2.78, "asymmetry": 0.05, "isotope": "2H", "quadrupole_coupling_size_MHz": 0.192, "highest_NQR_line_MHz": 0.147}, "H4": {"Vzz_1e21_V_per_m2": 2.8, "asymmetry": 0.05, "isotope": "2H", "quadrupole_coupling_size_MHz": 0.193, "highest_NQR_line_MHz": 0.147}, "H5": {"Vzz_1e21_V_per_m2": 2.78, "asymmetry": 0.04, "isotope": "2H", "quadrupole_coupling_size_MHz": 0.192, "highest_NQR_line_MHz": 0.146}, "H6": {"Vzz_1e21_V_per_m2": 2.75, "asymmetry": 0.04, "isotope": "2H", "quadrupole_coupling_size_MHz": 0.19, "highest_NQR_line_MHz": 0.145}, "H7": {"Vzz_1e21_V_per_m2": 2.9, "asymmetry": 0.05, "isotope": "2H", "quadrupole_coupling_size_MHz": 0.201, "highest_NQR_line_MHz": 0.153}, "H8": {"Vzz_1e21_V_per_m2": 2.76, "asymmetry": 0.07, "isotope": "2H", "quadrupole_coupling_size_MHz": 0.191, "highest_NQR_line_MHz": 0.146}, "H9": {"Vzz_1e21_V_per_m2": 2.86, "asymmetry": 0.06, "isotope": "2H", "quadrupole_coupling_size_MHz": 0.198, "highest_NQR_line_MHz": 0.151}, "O1": {"Vzz_1e21_V_per_m2": 19.8, "asymmetry": 0.04, "isotope": "17O", "quadrupole_coupling_size_MHz": 12.2, "highest_NQR_line_MHz": 3.67}, "O2": {"Vzz_1e21_V_per_m2": 22.0, "asymmetry": 0.87, "isotope": "17O", "quadrupole_coupling_size_MHz": 13.6, "highest_NQR_line_MHz": 3.68}, "O3": {"Vzz_1e21_V_per_m2": 19.4, "asymmetry": 0.04, "isotope": "17O", "quadrupole_coupling_size_MHz": 12.0, "highest_NQR_line_MHz": 3.61}, "N1": {"Vzz_1e21_V_per_m2": 1.84, "asymmetry": 0.45, "isotope": "14N", "quadrupole_coupling_size_MHz": 0.912, "highest_NQR_line_MHz": 0.786}, "N2": {"Vzz_1e21_V_per_m2": -4.81, "asymmetry": 0.95, "isotope": "14N", "quadrupole_coupling_size_MHz": 2.38, "highest_NQR_line_MHz": 2.34}, "Cl": {"Vzz_1e21_V_per_m2": 0.62, "asymmetry": 0.99, "isotope": "35Cl", "quadrupole_coupling_size_MHz": 1.22, "highest_NQR_line_MHz": 0.701}}}, "ground_state": {"method": "r²SCAN+rVV10", "program": "dft", "energy_above_hull_meV_per_atom": 508, "magnetic_order": "antiferromagnetic", "kind_of_order_is_decided_in_this_method": false}, "notes_on_the_results": {"notes": ["By Löwdin's projections, Cl's p orbital along the axis of Vzz holds 1.02 electrons, and the two across it 1.01 each on average. These counts move charge from anions to cations, so they compare only between sites with like neighbours, and to about 0.03 electron. In our tests an imbalance of under 0.2 electron followed the gradient poorly.", "Where the asymmetry is near 1, Vzz's sign and axis say little.", "The remaining notes are on the crystal's structure and ground state.", "Its volume ends 8% smaller than in the measured structure from which it began. The calculation leaves out thermal and zero-point expansion.", "The magnetic order is undecided, since the lowest states are too close to rank with confidence.", "Where a spin is spread over several atoms, as here, the gap in r²SCAN+rVV10 was typically about half of HSE06's in our tests."]}, "run_times": {"this_property": ["r²SCAN+rVV10 single point with electric field gradients (78 atoms, 4×4×4 k-mesh, spin-polarised): 2.5 min on 16 vCPUs (AMD EPYC).", "r²SCAN+rVV10 single point (78 atoms, 4×4×4 k-mesh, spin-polarised): 3.8 min on 16 vCPUs (AMD EPYC).", "Together these used 1.7 vCPU-hours."]}}